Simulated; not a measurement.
{"material": "Al0.75Sc0.25N with Y on 16.7% of the cation sites, as a (0001) film at +3% biaxial strain", "series": ["Wurtzites with 8 Y on cation sites, in a cell of 48 formula units, as a film at +3% strain: the host changes", "Al0.75Sc0.25N with 8 X on cation sites, in a cell of 48 formula units, as a film at +3% strain: the element X changes", "Al0.75Sc0.25N with n Y on cation sites, in a cell of 48 formula units, as a film at +3% strain: the number n changes", "Al0.75Sc0.25N with 8 Y on cation sites, in a cell of 48 formula units, as a film: the strain changes"], "method": "Plane-wave PAW DFT in our DFT code, with static nuclei, in a neutral periodic cell of 48 formula units, Al28Sc12Y8N48. Structures were searched with the learned potential PET-MAD, which also proposed the steps, and relaxed on r²SCAN+rVV10's forces at the k-point (¼, ¼, ¼). Values in r²SCAN, PBEsol and LDA are each relaxed again in that functional, on its own lattice, and HSE06's are single points on the r²SCAN+rVV10 structures. Energies, gaps and charges are taken on four k-points that include Γ, after a search for lower electronic states, which also tries spin in the main method, and in the others if the gap is narrow. A gap is between the last filled and the first empty level there, a defect's included. The smooth cutoff is centred at 570 eV, or 510 eV in HSE06. The film is a bulk cell with no surfaces, whose plane is held at this strain from the same composition's stress-free wurtzite phase (positive is tensile). Its height is free. The cations are in one fixed quasi-random arrangement. Coordinations are Hoppe's effective ones, with their weighted bond lengths. The dopants' and vacancies' sites aren't searched again in the reversed state, so it can differ in energy. Uniform reversal is a climbing elastic band on which the columns of atoms along c are held in step. The atoms are otherwise free. A barrier is its top over the starting state. That top wasn't tested for a second unstable direction, so a lower way may lie beside it. The polarisation is half the charge that a reversal moves along c, by Berry phases. Those phases, and the images' and the reversed state's energies, are at (¼, ¼, ¼). The steepest slope is the field along c at which the band's own path would run downhill throughout. Nothing is relaxed in a field, so it only estimates the intrinsic coercive field. Real films switch by nuclei and moving walls, at lower fields. The free path holds no atoms, and its barrier depends on the cell's size. It was searched with PET-MAD, on which its way between the saddles rests. The other methods have only the saddle that is highest in the main one.", "known_errors": ["The checks against measurements give mean differences, for r²SCAN+rVV10 unless another method is named. Our marks were set beforehand. A value's is in brackets, and changes between compositions or stresses have to be within 50% of their size, with 80% going the right way.", "The polarisation, against the remanent one of AlScN, AlBN, AlYN, AlGdN, GaScN and ZnMgO films: 7% off on 15 values (mark 10%); the changes are 37% off; 6 of 6 go the right way. This met our marks.", "The steepest slope of a uniform reversal's energy against its polarisation, in stress-free cells, against alloy films' coercive fields: 4.0 times as large on 9 values (mark 50%). This missed our marks. In clamped AlScN it's 6 times. Films switch by nuclei and moving walls.", "That slope's relative changes, against those of coercive fields: the changes are 39% off; 12 of 14 go the right way. This met our marks.", "Barriers have no measured values. Other dopants weren't checked, nor the effects of vacancies.", "VASP's r²SCAN+rVV10 differs by 1% on 6 barriers (of 228 meV per formula unit on average).", "In undoped crystals, on 24 barriers (of 409 meV per formula unit on average), the differences from the RPA are 3% for r²SCAN+rVV10, 4% for r²SCAN, 8% for PBEsol, 4% for LDA and 2% for HSE06.", "The free path is searched twice, the second time harder, and the lower sound one is kept. ", "Our DFT code warns that the Berry phases' mesh is coarse, but 2×2×4 k-points changed 7 polarisations by 0.2% at most.", "Another quasi-random arrangement of the dopants changed 12 uniform barriers by 4% on average, and 19 meV per formula unit at most."], "starting_state": {"r²SCAN+rVV10": {"a_A": 3.452, "c_A": 4.848, "c_over_a": 1.404, "mean_u": 0.4207, "least_and_most_buckling_of_a_column_A": [0.16, 0.55], "volume_per_cation_site_A3": 25.01, "by_element": {"Al": {"coordination": 3.9, "bond_A": 1.937, "bader_charge_e": 2.48}, "Y": {"coordination": 4.4, "bond_A": 2.255, "bader_charge_e": 1.98}, "Sc": {"coordination": 4.2, "bond_A": 2.129, "bader_charge_e": 1.9}, "N": {"coordination": 3.6, "bond_A": 1.998, "bader_charge_e": -2.25}}, "mean_stress_in_the_plane_GPa": 6.4}, "gap_eV": {"r²SCAN+rVV10": 2.84, "HSE06": 3.64}}, "uniform_reversal": {"by the layered hexagonal structure": {"motion": "Each buckled layer flattens, and buckles the other way.", "barrier_meV_per_formula_unit": {"r²SCAN+rVV10": 99.8, "r²SCAN": 109.3, "PBEsol": 64.9, "LDA": 60.1, "HSE06": 97.3}, "polarisation_uC_per_cm2": {"r²SCAN+rVV10": 78.3, "r²SCAN": 80.1, "PBEsol": 72.5, "LDA": 71.1}, "steepest_slope_as_a_field_there_and_back_MV_per_cm": {"r²SCAN+rVV10": [12.1, 12.6], "r²SCAN": [12.8, 13.4], "PBEsol": [8.6, 8.7], "LDA": [8.3, 8.2]}, "reversed_state's_energy_meV_per_formula_unit": {"r²SCAN+rVV10": 2.4, "r²SCAN": 1.9, "PBEsol": 3.1, "LDA": 4.1}, "r²SCAN+rVV10": {"anions'_mean_travel_against_the_cations_A": 0.778, "effective_charge_of_an_anion_over_that_travel_e": -3.14, "images": {"charge_switched_uC_per_cm2": [0.0, 6.4, 14.6, 25.5, 40.0, 58.5, 79.7, 100.1, 118.1, 131.8, 142.2, 150.2, 156.7], "energy_meV_per_formula_unit": [0.0, 5.4, 19.5, 40.0, 64.9, 88.8, 99.2, 89.5, 66.7, 42.7, 22.5, 8.1, 2.4], "largest_force_left_eV_per_A": 0.03}}, "top": {"r²SCAN+rVV10": {"a_A": 3.452, "c_A": 4.512, "c_over_a": 1.307, "mean_u": 0.5022, "least_and_most_buckling_of_a_column_A": [-0.03, 0.02], "volume_per_cation_site_A3": 23.28, "by_element": {"Al": {"coordination": 3.9, "bond_A": 1.946, "bader_charge_e": 2.5}, "Y": {"coordination": 4.7, "bond_A": 2.225, "bader_charge_e": 1.95}, "Sc": {"coordination": 4.6, "bond_A": 2.108, "bader_charge_e": 1.88}, "N": {"coordination": 3.9, "bond_A": 2.01, "bader_charge_e": -2.25}}, "mean_stress_in_the_plane_GPa": -5.9}, "gap_eV": {"r²SCAN+rVV10": 1.71, "HSE06": 2.44}}}}, "lowest_free_path_found": {"search": "PET-MAD relaxed 10 paths, towards 1 reversed state. The one that was kept, by its r²SCAN+rVV10 top, began as the route by the layered hexagonal structure, taken by single columns. It has 13 high summits in PET-MAD, of which r²SCAN+rVV10 refined 1.", "barrier_meV_per_formula_unit": {"r²SCAN+rVV10": 32.4, "r²SCAN": 32.0, "PBEsol": 27.3, "LDA": 27.3, "HSE06": 30.4}, "r²SCAN+rVV10": {"barrier_eV_per_cell": 1.56, "barrier_over_the_lowest_uniform_one": 0.32, "columns_at_the_top": {"under a fifth of the way": 8, "on their way": 4, "over four fifths of the way": 12}}, "top": {"r²SCAN+rVV10": {"a_A": 3.452, "c_A": 4.832, "c_over_a": 1.4, "mean_u": 0.5144, "least_and_most_buckling_of_a_column_A": [-0.55, 0.53], "volume_per_cation_site_A3": 24.93, "by_element": {"Al": {"coordination": 3.9, "bond_A": 1.933, "bader_charge_e": 2.48}, "Y": {"coordination": 4.4, "bond_A": 2.256, "bader_charge_e": 1.99}, "Sc": {"coordination": 4.2, "bond_A": 2.125, "bader_charge_e": 1.89}, "N": {"coordination": 3.6, "bond_A": 1.994, "bader_charge_e": -2.25}}, "mean_stress_in_the_plane_GPa": 4.7}, "gap_eV": {"r²SCAN+rVV10": 2.62, "HSE06": 3.4}}}, "changes": {"from": "Al0.75Sc0.25N with Y on 16.7% of the cation sites, as a (0001) film at 0% biaxial strain", "the barrier to uniform reversal by the layered hexagonal structure, in meV per formula unit": {"r²SCAN+rVV10": -137.1, "r²SCAN": -137.1, "PBEsol": -126.8, "LDA": -127.7, "HSE06": -135.3, "methods_agree_on_the_sign": "yes"}, "the barrier on the lowest free path found, in meV per formula unit": {"r²SCAN+rVV10": -17.3, "r²SCAN": -15.2, "PBEsol": -20.0, "LDA": -22.2, "HSE06": -15.5, "methods_agree_on_the_sign": "yes"}, "the polarisation that reverses by the layered hexagonal structure, in μC/cm²": {"r²SCAN+rVV10": -21.7, "r²SCAN": -20.7, "PBEsol": -25.1, "LDA": -26.5, "methods_agree_on_the_sign": "yes"}}, "r²SCAN+rVV10_structure_at_the_top_by_the_layered_hexagonal_structure": {"cell_A": [[10.356, 0.0, 0.0], [0.0, 11.958, 0.0], [0.0, 0.0, 9.024]], "fractional_positions": {"Al": "0.9995 0.0024 0.9873; 0.1622 0.2453 0.9867; 0.0005 0.1584 0.2211; 0.1739 0.4111 0.2197; 0.9984 0.0012 0.4729; 0.9970 0.1530 0.7376; 0.0040 0.4976 0.9893; 0.1619 0.9246 0.2303; 0.0064 0.5031 0.4716; 0.1637 0.7574 0.4828; 0.9992 0.6769 0.7368; 0.1575 0.9210 0.7287; 0.3372 0.1663 0.2253; 0.4970 0.4084 0.2350; 0.5100 0.2490 0.4722; 0.3351 0.5011 0.9869; 0.4950 0.7553 0.9853; 0.4962 0.9220 0.2193; 0.4887 0.7505 0.4732; 0.4946 0.9206 0.7412; 0.8460 0.2408 0.9924; 0.6700 0.1676 0.2181; 0.8355 0.2417 0.4658; 0.6747 0.1621 0.7437; 0.8319 0.7596 0.9800; 0.8344 0.9262 0.2215; 0.6635 0.4924 0.4670; 0.8415 0.9253 0.7414", "Y": "0.1638 0.2442 0.4732; 0.1665 0.4196 0.7386; 0.9995 0.6697 0.2268; 0.6627 0.0090 0.4806; 0.8453 0.4021 0.7246; 0.6706 0.4969 0.9862; 0.8326 0.7551 0.4846; 0.6611 0.6735 0.7309", "Sc": "0.1606 0.7567 0.9735; 0.3239 0.9995 0.9835; 0.5011 0.2486 0.9862; 0.3316 0.9923 0.4770; 0.3363 0.1621 0.7324; 0.5024 0.4075 0.7196; 0.3307 0.6716 0.2259; 0.3364 0.5043 0.4706; 0.3278 0.6766 0.7281; 0.6693 0.9983 0.9822; 0.8431 0.4043 0.2338; 0.6555 0.6739 0.2302", "N": "0.0000 0.9997 0.2258; 0.1689 0.2452 0.2174; 0.9836 0.1548 0.4691; 0.1610 0.4260 0.4723; 0.0010 0.9994 0.7368; 0.1508 0.2335 0.7412; 0.0031 0.1614 0.9931; 0.1705 0.4170 0.9931; 0.0166 0.4880 0.2264; 0.1721 0.7705 0.2292; 0.0162 0.6618 0.4877; 0.1505 0.9162 0.4786; 0.0000 0.5241 0.7367; 0.1523 0.7638 0.7308; 0.9857 0.6627 0.9758; 0.1517 0.9245 0.9825; 0.3296 0.0041 0.2293; 0.5017 0.2455 0.2280; 0.3578 0.1653 0.4770; 0.5072 0.4065 0.4714; 0.3275 0.9893 0.7312; 0.5170 0.2356 0.7334; 0.3235 0.1715 0.9830; 0.4836 0.4163 0.9849; 0.3366 0.4896 0.2296; 0.4923 0.7664 0.2229; 0.3258 0.6813 0.4785; 0.4934 0.9020 0.4768; 0.3459 0.5080 0.7283; 0.4879 0.7692 0.7384; 0.3382 0.6630 0.9828; 0.4948 0.9121 0.9861; 0.6634 0.0038 0.2234; 0.8383 0.2324 0.2279; 0.6713 0.1895 0.4723; 0.8435 0.4138 0.4701; 0.6650 0.9988 0.7410; 0.8384 0.2189 0.7333; 0.6832 0.1723 0.9906; 0.8589 0.3997 0.9867; 0.6597 0.4897 0.2396; 0.8209 0.7702 0.2234; 0.6390 0.6559 0.4704; 0.8468 0.9297 0.4812; 0.6668 0.4921 0.7214; 0.8478 0.7679 0.7444; 0.6634 0.6858 0.9855; 0.8457 0.9188 0.9842"}}, "run_times": ["one route's r²SCAN+rVV10 relaxations and elastic bands in our DFT code, with starts and steps from PET-MAD (96 atoms): 622 s on 8 vCPUs (AMD EPYC).", "a search for paths with PET-MAD, and its r²SCAN+rVV10 saddles in our DFT code, 2 runs (96 atoms): 2,074 to 6,353 s each on 16 vCPUs (Intel Xeon).", "r²SCAN+rVV10 single points in our DFT code, with a search for lower electronic states and Bader charges (96 atoms): 1,260 s on 8 vCPUs (Intel Xeon).", "the phases, bands and saddle relaxed again in r²SCAN, in our DFT code, with steps from PET-MAD (96 atoms): 1,250 s on 8 vCPUs (Intel Xeon).", "r²SCAN single points in our DFT code, with a search for lower electronic states (96 atoms): 532 s on 8 vCPUs (Intel Xeon).", "the phases, bands and saddle relaxed again in PBEsol, in our DFT code, with steps from PET-MAD (96 atoms): 951 s on 8 vCPUs (Intel Xeon).", "PBEsol single points in our DFT code, with a search for lower electronic states (96 atoms): 136 s on 8 vCPUs (Intel Xeon).", "the phases, bands and saddle relaxed again in LDA, in our DFT code, with steps from PET-MAD (96 atoms): 1,155 s on 8 vCPUs (Intel Xeon).", "LDA single points in our DFT code, with a search for lower electronic states (96 atoms): 47 s on 8 vCPUs (AMD EPYC 9755).", "HSE06 single points in our DFT code, with a search for lower electronic states (96 atoms): 28 s on one H100.", "r²SCAN+rVV10 single points in our DFT code, with a search for lower electronic states and Berry phases (96 atoms): 814 s on 8 vCPUs (Intel Xeon).", "r²SCAN single points in our DFT code, with a search for lower electronic states and Berry phases (96 atoms): 1,062 s on 8 vCPUs (Intel Xeon).", "PBEsol single points in our DFT code, with a search for lower electronic states and Berry phases (96 atoms): 157 s on 8 vCPUs (Intel Xeon).", "LDA single points in our DFT code, with a search for lower electronic states and Berry phases (96 atoms): 289 s on 8 vCPUs (Intel Xeon)."]}